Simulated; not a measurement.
{"formula": "Tl2LaNpSe4", "space_group": "P2/m", "property": "band gap", "method": {"name": "HSE06, without phonons or spin–orbit coupling", "program": "dft", "known_error": "We have no test on such magnets, and in our tests on four magnetic dioxides of actinides HSE06 missed the measured gap by 0.3 eV on average."}, "notes": ["Whether the gap is direct is judged in the zone of the magnetic cell, which is twice as large as the crystal's primitive cell and folds its bands.", "Spin–orbit coupling, which is left out, splits a partly filled f shell, and may change this gap markedly.", "The remaining notes are on the crystal's structure and ground state.", "A partly filled 5f shell has several states in r²SCAN, and a calculation can end in one that is up to 0.1 eV per atom above the lowest, with another gap and another ranking of the magnetic orders.", "The ground state's moments on neptunium are the spins alone, without the orbital moments that spin–orbit coupling brings. The real moments on neptunium, and their order, may be quite different, or they may vanish.", "r²SCAN puts the filled 5f levels of neptunium too high and the empty ones too low, so the real gap may be much wider than r²SCAN's.", "r²SCAN+rVV10 can choose the wrong magnetic order, or give one to a crystal that really has none."], "values": {"band_gap_eV": 1.97, "gap_type": "indirect", "least_direct_gap_eV": 2.01, "band_gap_with_spin_orbit_eV": null}, "structure": {"cell": {"a": 7.498, "b": 4.327, "c": 8.013, "beta": 108.16}, "sites": [["Tl", "1a", 0, 0, 0], ["Tl", "1e", 0.5, 0.5, 0], ["La", "1f", 0, 0.5, 0.5], ["Np", "1g", 0.5, 0, 0.5], ["Se", "2m", 0.2435, 0, 0.7138], ["Se", "2n", 0.2684, 0.5, 0.2889]], "relaxed_in": "r²SCAN+rVV10", "starting_structure": "a calculated one from the Alexandria database"}, "ground_state": {"method": "r²SCAN+rVV10", "program": "dft", "energy_above_hull_meV_per_atom": 1, "band_gap_eV": 1.2, "band_gap_with_spin_orbit_eV": 1.03, "magnetic_order": "antiferromagnetic"}, "notes_on_the_results": {"notes": ["HSE06 with spin–orbit coupling isn't set up here for magnets. The change that the coupling makes in r²SCAN+rVV10 would leave a gap of 1.80 eV, but what it does to this partly filled shell there needn't hold in HSE06."]}, "run_times": {"this_property": ["HSE06 single point with band energies, with its SCF unconverged (16 atoms, 18 k-points, bands at 6 k-points, spin-polarised): 4.0 min on 16 vCPUs (Intel Xeon).", "HSE06 single point with band energies, 2 runs (16 atoms, 18 k-points, bands at 6 k-points, spin-polarised): 19 to 20 min each on 16 vCPUs (Intel Xeon).", "PBEsol+U single point, 2 runs (16 atoms, 6 k-points, spin-polarised): 21 to 60 s each on 4 vCPUs (Intel Xeon).", "PBEsol+U search for the lowest filling of the orbitals (16 atoms, 6 k-points, spin-polarised, light settings): 3.8 min on 4 vCPUs (Intel Xeon).", "Together these used 12 vCPU-hours."]}}